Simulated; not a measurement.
{"formula": "EuBr3·6H2O", "space_group": "P2/c", "property": "magnetic ordering temperature, exchange couplings and magnons", "method": {"name": "r²SCAN+U (U = 5.4 eV on Eu) linear response, with a classical Monte Carlo", "program": "The DFT code and UppASD 6.0.2", "known_error": "Our tests had too few crystals with such spins to give its error."}, "notes": ["These values belong to the calculated collinear order, which may well not be the real one, and another order would have others.", "The spins are turned slightly, with all the electrons free to relax, and the energy is mapped on E = −Σ J e·e over pairs of unit vectors, so a positive J favours parallel spins.", "The response is on a k-mesh of 48 points, with 452 empty bands and a smearing of 0.05 eV.", "The remaining notes are on the crystal's structure and ground state.", "r²SCAN puts Eu's filled 4f levels too high, which narrows the gap of a compound of divalent Eu or closes it, and its volume can be 5% too small. It also binds trivalent Eu too weakly, by about 0.6 eV for each Eu atom beyond its usual error, in our test against measurement.", "Beside the open 4f shell of trivalent Ce, Eu or Yb, the gap in r²SCAN+rVV10 usually opens at the 4f levels, and was 4 to 8 times too narrow in our tests on five oxides.", "r²SCAN+rVV10 can choose the wrong magnetic order, or give one to a crystal that really has none."], "caution": "Some of these results are doubtful; see the notes after them.", "values": {"curie_temperature_K": null}, "structure": {"cell": {"a": 8.026, "b": 6.736, "c": 12.452, "beta": 127.16}, "sites": [["Eu", "2e", 0, 0.169, 0.25], ["O", "4g", 0.0524, 0.4251, 0.1404], ["O", "4g", 0.2739, 0.0715, 0.2306], ["O", "4g", 0.3285, 0.3148, 0.434], ["H", "4g", 0.0322, 0.4536, 0.8908], ["H", "4g", 0.1935, 0.4707, 0.1778], ["H", "4g", 0.2532, 0.1018, 0.1463], ["H", "4g", 0.3319, 0.0622, 0.7535], ["H", "4g", 0.3667, 0.3408, 0.5235], ["H", "4g", 0.4563, 0.2642, 0.4509], ["Br", "2f", 0.5, 0.6355, 0.25], ["Br", "4g", 0.2002, 0.1595, 0.9469]], "relaxed_in": "r²SCAN+rVV10", "starting_structure": "a measured one from the Crystallography Open Database"}, "ground_state": {"method": "r²SCAN+rVV10", "program": "dft", "energy_above_hull_meV_per_atom": 0, "magnetic_order": "ferromagnetic", "kind_of_order_is_decided_in_this_method": false}, "notes_on_the_results": {"notes": ["In this calculation it is an insulator. Its spins are Eu 6.00 μB, with what they induce around them.", "No coupling reaches 0.01 meV, so its spins are as good as free, and there are no values.", "In our tests this response put near neighbours' couplings up to about 4 meV too far in favour of the order that it started from. With couplings as weak as these, that can decide whether the order is stable, and raise its temperature and its magnons' energies and speeds.", "The remaining notes are on the crystal's structure and ground state.", "Its Eu has a moment of about 6 μB, which marks it as trivalent, or nearly so. The real trivalent ion has no moment in its ground state, since its orbital moment, which is left out here, cancels its spin. r²SCAN+rVV10 also puts its one empty majority-spin 4f level at or just above the Fermi level, which closes any real gap or makes it far too narrow.", "The magnetic order is undecided, since the lowest states are too close to rank with confidence."]}, "run_times": {"this_property": ["r²SCAN+U single point (44 atoms, 36 k-points, spin-polarised, light settings): 13 s on 16 vCPUs (AMD EPYC).", "r²SCAN+U single point with exchange couplings (44 atoms, 48 k-points, spin-polarised): 6.1 min on 32 vCPUs (Intel Xeon).", "Together these used 3.3 vCPU-hours."]}}